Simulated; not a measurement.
{"formula": "LaIrSi2", "space_group": "Cmcm", "property": "Bader charges", "method": {"name": "r²SCAN, with Bader's analysis of the density", "program": "our DFT code", "known_error": "In our tests on over 100 crystals, our DFT code's and VASP's mean charges of an element differed by 0.01 e in the median, and by about 0.3 e at most, in perchlorates, where our DFT code's match a calculation with all the electrons."}, "notes": ["Sites are numbered by element in the order of the structure's list, and are given only where an element's atoms differ by 0.05 e or more.", "A Bader charge is not an oxidation state: in a salt it's usually smaller, and in an alloy it also counts how the atoms share the space.", "Our own script averages the atoms' charges, and gives any maximum of the density on a bond between two like atoms of a non-metal or metalloid to those atoms.", "Electrons between the atoms, as in an electride, count as an atom's unless the density has a maximum there.", "The values leave out spin–orbit coupling."], "values": {"mean_charges_e": {"La": 1.56, "Ir": -2.0, "Si": 0.22}, "charges_of_unlike_sites_e": {"Si1": -0.4, "Si2": 0.84}, "mean_basin_volumes_Å3": {"La": 20.9, "Ir": 24.3, "Si": 16.3}}, "structure": {"cell": {"a": 4.346, "b": 16.932, "c": 4.231}, "sites": [["La", "4c", 0, 0.1063, 0.25], ["Ir", "4c", 0, 0.3201, 0.25], ["Si", "4c", 0, 0.46, 0.25], ["Si", "4c", 0, 0.7506, 0.25]], "relaxed_in": "r²SCAN", "starting_structure": "a calculated one from the Alexandria database"}, "ground_state": {"method": "r²SCAN", "program": "our DFT code", "energy_above_hull_meV_per_atom": 0, "magnetic_order": "none"}, "run_times": {"this_property": ["Our DFT code, r²SCAN single point with Bader charges (8 atoms, 540 k-points): 25 s on 4 vCPUs (AMD EPYC)."]}}